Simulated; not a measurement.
{"formula": "Hf2Cr3Ir", "space_group": "P6_3/mmc", "property": "electric field gradients and quadrupole couplings", "method": {"name": "r²SCAN", "program": "dft", "known_error": "These runs use the DFT code's usual PAW data, as the ground state did."}, "notes": ["The gradients are for atoms at rest. Vzz is the tensor's principal value of largest size. A coupling is the size of eQVzz/h, for the isotope's tabulated quadrupole moment Q (Stone, IAEA, INDC(NDS)-0833, 2021).", "Spin–orbit coupling is left out, which can move the gradients at and beside Hf and Ir. In our tests it moved some heavy elements' by next to nothing, and Bi's in Bi₂Se₃ by over half.", "The remaining notes are on the crystal's structure and ground state.", "r²SCAN puts the magnetic metals Cr, Fe and Co too low in energy beside many of their compounds, so one that has been made can seem unstable, most of all where that element is among its competing phases.", "A non-collinear magnetic order, of which none was calculated, may be lower.", "r²SCAN can give a metal moments that are too large, or that the real one lacks, and can choose the wrong order."], "caution": "Some of these results are doubtful; see the notes after them.", "values": {"sites": {"Hf": {"Vzz_1e21_V_per_m2": 4.16, "asymmetry": 0.43, "isotope": "177Hf", "quadrupole_coupling_size_MHz": 339, "highest_NQR_line_MHz": 71.3}, "Cr": {"Vzz_1e21_V_per_m2": 1.29, "asymmetry": 0.69, "isotope": "53Cr", "quadrupole_coupling_size_MHz": 4.68, "highest_NQR_line_MHz": 2.52}, "Ir": {"Vzz_1e21_V_per_m2": -12.5, "asymmetry": 0.36, "Vzz_axis": "at 42° to its shortest bond (to Cr)", "isotope": "191Ir", "quadrupole_coupling_size_MHz": 246, "highest_NQR_line_MHz": 126}}}, "structure": {"cell": {"a": 5.05, "c": 8.583}, "sites": [["Hf", "4f", "1/3", "2/3", 0.0656], ["Cr", "6h", 0.8279, 0.6558, 0.25], ["Ir", "2a", 0, 0, 0]], "relaxed_in": "r²SCAN", "starting_structure": "a calculated one, made by putting other elements into a structure from the Materials Project or the Crystallography Open Database and relaxing it with the learned potential PET-OMat"}, "ground_state": {"method": "r²SCAN", "program": "dft", "energy_above_hull_meV_per_atom": 106, "magnetic_order": "ferrimagnetic"}, "notes_on_the_results": {"notes": ["By Löwdin's projections in the DFT code, Ir's d orbitals hold 7.92 electrons, and dxy + dx²−y² − (dxz + dyz)/2 − dz² is +0.01, with z along the axis of Vzz. These counts move charge from anions to cations, so they compare only between sites with like neighbours, and to about 0.03 electron. A positive imbalance makes Vzz more positive, but uneven p orbitals, which aren't counted, often outweigh it.", "The gradient at Ir is less sure than the known error says.", "At Hf and Cr, a coarser mesh of k-points may change the gradient by up to a quarter, or by 0.04 × 10²¹ V/m² where it is small.", "The gradients are those of the magnetic state, whose order, uneven filling of the orbitals or slight distortion can give a site a gradient or an asymmetry that the structure's symmetry forbids. Where it makes a site's atoms differ, the largest is given. Vzz runs from −0.71 to +1.29 at Cr. An NQR line leaves out the hyperfine field of that order, which would split it.", "The remaining notes are on the crystal's structure and ground state.", "In its magnetic order, a distortion strains the crystal by up to 2.6% and shifts atoms by up to 0.03 Å, which is averaged out in the structure that is given."]}, "run_times": {"this_property": ["r²SCAN single point with electric field gradients (12 atoms, 960 k-points, spin-polarised): 79 s on 16 vCPUs (Intel Xeon).", "r²SCAN single point with electric field gradients on a coarser k-mesh as a check (12 atoms, 500 k-points, spin-polarised): 56 s on 16 vCPUs (Intel Xeon).", "r²SCAN single point (12 atoms, 600 k-points, spin-polarised): 71 s on 16 vCPUs (AMD EPYC).", "Together these used 55 vCPU-minutes."]}}